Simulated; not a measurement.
{"formula": "K3Cu3Nb2Se8", "space_group": "C2/c", "property": "spin–orbit splittings at the band edges", "method": {"name": "r²SCAN with spin–orbit coupling", "program": "dft", "known_error": "In our tests on 11 semiconductors with no atom heavier than tellurium, r²SCAN's split-off energies were typically 5% under the measured ones (in Carrier and Wei, arXiv:cond-mat/0403409), while its gaps are usually too narrow, and its spin splittings have had only one test against measurement (Sakano et al., arXiv:1205.3005)."}, "notes": ["The bands, and so the gap, were made self-consistent with spin–orbit coupling, with no atom moved.", "The crystal has an inversion, which with time reversal keeps every level twofold, so no band's spins are split.", "Coordinates of k are in the reciprocal axes of the conventional cell.", "The remaining notes are on the crystal's structure and ground state.", "r²SCAN+rVV10 puts Cu's and Ag's filled d levels too high, so such a compound's gap is typically 0.6 to 1.1 eV too narrow, and can close."], "values": {"r²SCAN_gap_without_the_coupling_eV": 1.78, "r²SCAN_gap_with_the_coupling_eV": 1.78, "valence_top_at": "near k = (0.38, 0.5, 0.04)", "conduction_bottom_at": "near k = (0.42, 0, −0.58)", "valence_spin_splitting_meV": 0, "valence_spin_splitting_coefficient_α_eV_Å": 0, "conduction_spin_splitting_meV": 0, "conduction_spin_splitting_coefficient_α_eV_Å": 0}, "structure": {"cell": {"a": 24.044, "b": 5.671, "c": 14.856, "beta": 122.11}, "sites": [["K", "4a", 0, 0, 0], ["K", "8f", 0.1861, 0.4775, 0.0885], ["Cu", "4e", 0, 0.7375, 0.25], ["Cu", "8f", 0.1236, 0.2316, 0.28], ["Nb", "8f", 0.1267, 0.2689, 0.7807], ["Se", "8f", 0.0338, 0.4886, 0.154], ["Se", "8f", 0.093, 0.0251, 0.8786], ["Se", "8f", 0.1595, 0.0152, 0.686], ["Se", "8f", 0.2163, 0.479, 0.3973]], "relaxed_in": "r²SCAN+rVV10", "starting_structure": "a calculated one from the Materials Project"}, "ground_state": {"method": "r²SCAN+rVV10", "program": "dft", "energy_above_hull_meV_per_atom": 0, "magnetic_order": "none"}, "notes_on_the_results": {"notes": ["Without the coupling, neither edge is a threefold level that lies clear of the other bands, so no split-off energy is given."]}, "run_times": {"this_property": ["r²SCAN single point, 2 runs (32 atoms): 49 s (16 k-points) and 95 s (54 k-points) on 4 vCPUs (Intel Xeon).", "r²SCAN single point with band energies, 3 runs (32 atoms, 16 k-points): from 76 s (bands at 43 k-points) to 2.4 min (bands at 61 k-points) on 4 vCPUs, summing to 5.3 min.", "r²SCAN+SOC single point with band energies (32 atoms, 16 k-points, with a search for the band edges over many further k-points): 2.1 min on 16 vCPUs (Intel Xeon).", "Together these used 65 vCPU-minutes."]}}